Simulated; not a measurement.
{"formula": "Ba8NiAu3", "space_group": "C222", "property": "orbital make-up of the electronic states", "method": {"name": "r²SCAN, with Löwdin's projections of the states", "program": "our DFT code", "known_error": "In our tests on 61 crystals, our DFT code and VASP agreed within 0.05 eV on a centre and 1 point on a share nine times in ten, but another choice of orbitals often changes a share by 10 to 60% of itself, and typically moves a centre by 0.1 eV, or by 0.3 for an early metal's d and 0.7 for a metal's p."}, "notes": ["Our DFT code projects the states on free atoms' orbitals, made orthogonal by Löwdin's method, and our own script averages over energy, so counts and shares are approximate.", "A shell's centre is the mean energy of the middle 80% of its filled states, over all its element's atoms, and its marks are the means around their 10% and 90% points. Its count includes its share of the bonds, so a formally empty shell has one too.", "Energies are from the Fermi level, and states are counted down to −12 eV, or −17 for Ba 5p. A shell may have gaps between its marks, so its centre is a mean and needn't be a level. Weight in a distant band can pull a mark far out, and the centre too.", "Densities of states are of both spins, and are converged to about 5%, except beside narrow peaks and in dips. Those at the Fermi level are averaged over about 0.1 eV, so beside a steep edge they take in its tail.", "The rest of the states lies in shells that aren't named, such as most elements' outer s, or in no orbital, as between the atoms. Most metals' empty p shells aren't projected on, so their neighbours' counts and shares take in part of that weight.", "The empty d shell of Ba is projected on for the shares, and not for the counts.", "The d shell of Ba is wide enough to take in part of the neighbours' states, so its weight at the Fermi level can be too high.", "These states are calculated without spin–orbit coupling, which would split Au 5d and Ba 5p."], "structure": {"cell": {"a": 9.223, "b": 13.513, "c": 9.317}, "sites": [["Ba", "4g", 0, 0.2288, 0], ["Ba", "4h", 0, 0.242, 0.5], ["Ba", "8l", 0.2346, 0.0088, 0.2386], ["Ni", "2a", 0, 0, 0], ["Au", "2d", 0, 0, 0.5], ["Au", "4k", 0.25, 0.25, 0.2497]], "relaxed_in": "r²SCAN", "starting_structure": "a calculated one from the Alexandria database"}, "values": {"filled_shells": {"Ba 5p": {"electrons_per_atom": 6.0, "centre_eV": -14.56, "lower_mark_eV": -14.8, "upper_mark_eV": -14.4}, "Ni 3d": {"electrons_per_atom": 9.2, "centre_eV": -1.51, "lower_mark_eV": -1.6, "upper_mark_eV": -1.4}, "Au 5d": {"electrons_per_atom": 9.8, "centre_eV": -4.93, "lower_mark_eV": -5.1, "upper_mark_eV": -4.8}}, "states_at_the_fermi_level_per_eV_per_atom": 0.74, "mean_states_per_eV_per_atom_in_ranges_from_the_fermi_level": {"−1.5 to 0 eV": 0.8, "−0.3 to 0 eV": 0.59, "0 to 0.3 eV": 0.92, "0 to 1.5 eV": 1.51}, "shares_at_the_fermi_level_percent": {"Ba 5d": 67, "Ni 3d": 1, "Au 5d": 1, "the rest": 31}, "states_at_the_fermi_level_per_eV_per_atom_of_its_element": {"Ba 5d": 0.74, "Ni 3d": 0.11, "Au 5d": 0.02}}, "ground_state": {"method": "r²SCAN", "program": "our DFT code", "energy_above_hull_meV_per_atom": 29, "magnetic_order": "none"}, "notes_on_the_results": {"notes": ["Within 1.5 eV of the Fermi level the density of states, per eV and atom and averaged over about 0.1 eV, is highest (4.13) at the lower end of that range. Within 1.5 eV of the Fermi level it is lowest (0.45) at −0.40 eV."]}, "run_times": {"this_property": ["Our DFT code, r²SCAN single point with density of states, 2 runs (12 atoms, 100 k-points, 567-point k-mesh for the density of states): 1.8 min each on 16 vCPUs (AMD EPYC).", "Of these, the runs added for the analysis of the shells (methods run: r²SCAN) used 29 vCPU-minutes.", "Of these, the runs added for the analysis of the Fermi level (methods run: r²SCAN) used 29 vCPU-minutes.", "A calculation may also rest on runs that weren't added for it."]}}